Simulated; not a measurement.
{"material": "amorphous SiO₂/largely crystalline HfO₂ with an oxide layer of 75% Zr and 25% Ga", "family": "dipole layers between amorphous silica and largely crystalline hafnia", "design": {"dopant": "Ga", "codopant": "Zr", "share": 75}, "added_cations_1e14_per_cm2": {"Ga": 1.81, "Zr": 5.44}, "method": "Learned potentials made this structure. NEP89 quenched the two films, and PET-MAD relaxed them, and then, with every mass set to 25 u, melted the middle of the stack at 5000 K, held it at 3200 K for 4.5 ps, cooled it to 1400 K in 9 ps and then to 100 K, and relaxed it. r²SCAN at 500 eV (PAW, Γ point, dipole correction) then relaxed it for up to 12 steps, towards 0.12 eV/Å. Atoms tagged 0 stayed where the potentials put them, and those tagged 2 moved as one body. The undoped stacks' and crystalline oxides' values were calculated beforehand in the DFT code, with the same PAW files. A threshold shift is the vacuum step of a blank, which is the same stack with a layer of HfO₂, less this stack's.", "check_against_measurements": "This method missed its check: for six elements, differences between mean shifts were 0.32 V off, where 0.25 was allowed and predicting no change gives 0.44. That supports a large change's direction, and not its size. The other quantities are unchecked. No measured shift was compared for Ga. No measured shift was compared for Zr.", "limits": "There is no silicon channel, gate metal or fixed charge, and the layer was put at the interface by hand. The potentials have no explicit long-range electrostatics. PET-MAD's energies favour large dipoles more than r²SCAN's do, so it probably exaggerates differences between layers. The slab's free faces can set its gap. The melt's height is fixed by an assumed volume for each oxide, which the added thickness mostly repeats.", "note": "This is one small glass. Its step scatters from glass to glass by 0.6 to 1.2 V, depending on the layer, so only the mean of many is a prediction. A state's shares are as the DFT code divides it among the atoms, and another division would give other shares.", "zero_of_the_shifts": "The blank only adds HfO₂ to HfO₂, which should shift nothing, yet its vacuum step lies 0.26 ± 0.05 V from that of the stack with no layer, for an unknown cause. So the zero of these shifts is unsure by about that much, and those from the blank were mostly more negative than the measured ones. This layer's mean shift is negative from the blank and positive from the stack with no layer, so the calculation doesn't show which way it moves a threshold.", "threshold_shift_of_all_cells_V": {"mean": -0.152, "standard_error": 0.068, "cells": 128, "mean_from_the_stack_with_no_layer": 0.113}, "r2SCAN": {"vacuum_step_hafnia_less_silica_eV": -1.949, "slab_gap_eV": 3.71, "highest_filled_state_shares": {"O": 0.94, "Si": 0.01, "Hf": 0.01, "Zr": 0.04, "Ga": 0.01}, "lowest_empty_state_shares": {"O": 0.39, "Si": 0.0, "Hf": 0.6, "Zr": 0.01, "Ga": 0.0}, "threshold_shift_V": 0.043, "largest_force_left_eV_per_angstrom": 0.1, "dopants": {"Ga": {"effective_coordination_number": 4.26, "oxygen_bond_angstrom": 1.864, "share_of_its_oxygens_on_Si": 0.44, "share_of_its_oxygens_on_Hf": 0.33}, "Zr": {"effective_coordination_number": 5.24, "oxygen_bond_angstrom": 2.081, "share_of_its_oxygens_on_Si": 0.19, "share_of_its_oxygens_on_Hf": 0.65}}, "Si_O_Si_bridges": 42, "oxygens_on_one_Si": 12, "O_O_bonds": 0}, "structure_from_the_learned_potentials": {"cell_angstrom": [10.5, 10.5, 29.0], "elements": "O O O O O Si O Si O O O O Si O Si O Si O Si O O O O Si O Si Si Si O Si O O O Si O Si Si O Si Si O O Si O O Si O Si O O O O O O O Si Si O O O O Si O O O O O O Si O O Si O Hf O O O O Hf Hf O O Hf O O Hf O O Hf O Hf O O O O O Hf O Hf O O O O O O O Hf O O O Hf Hf Hf O O Hf O Hf Hf O O O Hf Hf Hf O O O O O O Hf Hf Hf O O Hf O O O O O O Hf O Zr O O O Zr Zr O Ga O Zr O Zr Ga O Zr O O O O O O O", "tags": "00010111010101100110000000010110111000000010110111001100010111111011110112222121121122112121222212112222122121122112121222111122211211121111121211111111111111111111111", "positions_angstrom": [[1.98, 3.914, 8.017], [7.871, 2.614, 8.135], [5.545, 5.747, 6.639], [5.503, 8.23, 10.509], [4.013, 0.08, 6.059], [2.48, 5.175, 14.628], [3.892, 5.976, 10.054], [0.638, 4.968, 11.924], [9.98, 6.447, 5.257], [9.068, 3.799, 14.767], [4.756, 4.007, 8.407], [5.56, 1.241, 10.316], [0.583, 4.335, 8.747], [7.289, 9.918, 9.437], [3.997, 7.514, 10.609], [0.914, 9.46, 8.997], [7.845, 2.907, 6.52], [1.821, 4.956, 13.12], [2.423, 10.042, 9.482], [8.814, 4.104, 5.999], [8.344, 1.584, 5.685], [6.611, 7.559, 8.316], [1.002, 4.284, 5.603], [5.262, 9.753, 6.675], [1.362, 9.98, 6.483], [8.335, 0.04, 6.207], [10.143, 5.045, 6.098], [2.904, 2.648, 16.081], [5.351, 8.254, 6.052], [7.383, 4.982, 11.271], [1.552, 5.479, 15.952], [2.798, 0.661, 8.311], [10.273, 3.636, 12.296], [7.042, 0.584, 10.578], [4.42, 1.494, 12.637], [9.176, 7.733, 5.896], [5.084, 4.227, 6.837], [10.095, 8.07, 7.192], [2.203, 3.553, 6.429], [0.196, 9.522, 7.548], [6.27, 3.27, 6.269], [4.989, 9.603, 8.262], [4.132, 1.607, 11.054], [9.394, 0.018, 7.462], [8.234, 1.695, 10.454], [4.529, 4.433, 9.957], [2.123, 1.965, 6.124], [3.123, 7.872, 13.608], [7.034, 10.218, 11.923], [5.908, 4.569, 10.766], [6.756, 10.362, 6.546], [8.835, 9.25, 5.278], [3.875, 7.566, 12.203], [6.706, 10.233, 14.377], [10.26, 2.956, 8.919], [2.582, 0.539, 6.711], [6.294, 7.138, 6.769], [3.037, 8.544, 9.81], [7.734, 7.048, 6.088], [7.158, 7.534, 17.929], [8.393, 4.367, 10.12], [8.968, 3.342, 13.204], [7.432, 6.568, 11.588], [10.286, 6.302, 12.142], [2.929, 0.498, 10.729], [10.331, 5.324, 7.7], [3.739, 3.152, 10.62], [0.959, 4.868, 10.285], [8.71, 2.9, 9.47], [7.684, 4.152, 12.63], [3.7, 4.014, 6.021], [6.135, 8.85, 9.141], [10.279, 10.162, 17.954], [1.698, 7.29, 22.215], [5.196, 0.607, 23.743], [10.448, 0.92, 21.916], [5.195, 3.414, 23.681], [10.224, 7.54, 17.957], [8.699, 2.039, 22.21], [5.161, 1.052, 14.39], [6.58, 7.63, 14.423], [1.696, 0.607, 23.738], [3.532, 3.671, 19.448], [0.139, 10.343, 14.879], [5.2, 8.667, 23.689], [5.199, 7.291, 22.219], [10.065, 7.292, 15.182], [3.37, 10.482, 18.117], [3.449, 9.955, 23.314], [1.866, 7.681, 19.689], [10.45, 9.957, 23.312], [6.692, 4.99, 17.73], [3.448, 0.921, 21.923], [8.699, 5.854, 23.74], [5.194, 5.853, 23.742], [6.952, 8.699, 21.738], [3.438, 9.546, 16.301], [10.448, 6.173, 21.92], [8.777, 0.973, 18.34], [5.197, 10.057, 19.86], [1.697, 5.853, 23.736], [3.448, 6.174, 21.92], [1.694, 3.414, 23.675], [6.948, 6.175, 21.927], [10.239, 2.4, 18.13], [3.442, 3.443, 21.725], [10.446, 4.703, 23.305], [7.014, 10.275, 18.116], [10.448, 8.694, 21.734], [5.227, 4.836, 19.82], [10.349, 3.596, 19.653], [3.444, 4.704, 23.306], [5.197, 2.039, 22.214], [8.601, 2.264, 20.063], [3.336, 5.519, 18.324], [6.949, 9.957, 23.318], [5.081, 2.3, 19.952], [1.697, 2.039, 22.207], [7.028, 8.883, 19.636], [1.701, 8.665, 23.684], [8.697, 3.415, 23.679], [10.443, 3.445, 21.722], [1.615, 6.442, 17.695], [5.257, 6.391, 18.34], [10.432, 8.964, 19.602], [1.933, 8.34, 16.819], [6.946, 3.448, 21.728], [6.948, 0.924, 21.929], [8.7, 8.666, 23.692], [5.342, 7.493, 19.986], [1.323, 2.641, 16.02], [6.946, 4.704, 23.311], [6.873, 3.682, 19.61], [3.126, 9.313, 19.783], [8.7, 7.511, 20.062], [8.703, 0.608, 23.74], [8.749, 6.138, 18.289], [1.497, 10.206, 20.152], [1.757, 2.916, 20.016], [8.455, 9.403, 16.022], [8.975, 8.796, 13.069], [3.457, 8.697, 21.733], [8.666, 1.766, 16.261], [8.699, 7.293, 22.22], [8.739, 1.757, 13.211], [8.799, 0.096, 14.215], [3.671, 2.743, 17.591], [3.366, 1.189, 15.461], [3.387, 3.881, 15.097], [10.445, 8.901, 16.209], [6.574, 8.815, 16.02], [1.595, 8.243, 13.394], [10.394, 7.56, 13.417], [9.091, 4.563, 17.05], [5.252, 0.87, 18.337], [8.721, 10.068, 19.94], [7.419, 3.429, 16.239], [10.159, 3.131, 16.316], [5.298, 10.485, 16.354], [7.073, 8.253, 12.61], [0.436, 5.278, 18.804], [4.689, 8.004, 17.069], [6.05, 2.652, 15.074], [6.888, 2.372, 18.019], [3.395, 6.523, 14.498], [3.895, 9.119, 14.371], [8.528, 4.826, 19.792]]}, "structure_after_r2SCAN": {"cell_angstrom": [10.5, 10.5, 29.0], "elements": "O O O O O Si O Si O O O O Si O Si O Si O Si O O O O Si O Si Si Si O Si O O O Si O Si Si O Si Si O O Si O O Si O Si O O O O O O O Si Si O O O O Si O O O O O O Si O O Si O Hf O O O O Hf Hf O O Hf O O Hf O O Hf O Hf O O O O O Hf O Hf O O O O O O O Hf O O O Hf Hf Hf O O Hf O Hf Hf O O O Hf Hf Hf O O O O O O Hf Hf Hf O O Hf O O O O O O Hf O Zr O O O Zr Zr O Ga O Zr O Zr Ga O Zr O O O O O O O", "tags": "00010111010101100110000000010110111000000010110111001100010111111011110112222121121122112121222212112222122121122112121222111122211211121111121211111111111111111111111", "positions_angstrom": [[1.98, 3.914, 8.017], [7.871, 2.614, 8.135], [5.545, 5.747, 6.639], [5.457, 8.215, 10.505], [4.013, 0.08, 6.059], [2.316, 5.06, 14.551], [3.857, 5.947, 9.998], [0.509, 4.866, 11.873], [9.98, 6.447, 5.257], [8.919, 3.656, 14.7], [4.756, 4.007, 8.407], [5.521, 1.243, 10.277], [0.583, 4.335, 8.747], [7.273, 9.903, 9.458], [3.949, 7.475, 10.548], [0.914, 9.46, 8.997], [7.845, 2.907, 6.52], [1.682, 4.857, 13.048], [2.415, 10.023, 9.456], [8.814, 4.104, 5.999], [8.344, 1.584, 5.685], [6.611, 7.559, 8.316], [1.002, 4.284, 5.603], [5.262, 9.753, 6.675], [1.362, 9.98, 6.483], [8.335, 0.04, 6.207], [10.143, 5.045, 6.098], [2.691, 2.506, 15.951], [5.351, 8.254, 6.052], [7.309, 4.934, 11.246], [1.358, 5.349, 15.846], [2.798, 0.661, 8.311], [10.173, 3.506, 12.216], [7.003, 0.592, 10.572], [4.32, 1.476, 12.572], [9.176, 7.733, 5.896], [5.084, 4.227, 6.837], [10.095, 8.07, 7.192], [2.203, 3.553, 6.429], [0.196, 9.522, 7.548], [6.27, 3.27, 6.269], [4.989, 9.603, 8.262], [4.076, 1.591, 10.988], [9.394, 0.018, 7.462], [8.204, 1.693, 10.44], [4.475, 4.4, 9.939], [2.123, 1.965, 6.124], [2.938, 7.742, 13.507], [6.959, 10.241, 11.928], [5.834, 4.5, 10.772], [6.756, 10.362, 6.546], [8.835, 9.25, 5.278], [3.765, 7.498, 12.134], [6.454, 10.005, 14.27], [10.26, 2.956, 8.919], [2.582, 0.539, 6.711], [6.294, 7.138, 6.769], [3.029, 8.514, 9.732], [7.734, 7.048, 6.088], [6.876, 7.342, 17.806], [8.346, 4.365, 10.098], [8.864, 3.224, 13.127], [7.304, 6.515, 11.575], [10.073, 6.141, 12.072], [2.898, 0.452, 10.712], [10.331, 5.324, 7.7], [3.651, 3.125, 10.564], [0.938, 4.847, 10.275], [8.705, 2.898, 9.465], [7.598, 4.065, 12.58], [3.7, 4.014, 6.021], [6.122, 8.842, 9.142], [10.035, 9.97, 17.832], [1.412, 7.084, 22.054], [4.91, 0.401, 23.582], [10.162, 0.714, 21.755], [4.909, 3.208, 23.52], [9.947, 7.349, 17.827], [8.413, 1.834, 22.049], [4.931, 0.855, 14.291], [6.343, 7.448, 14.33], [1.41, 0.401, 23.577], [3.26, 3.491, 19.31], [-0.112, 10.163, 14.766], [4.913, 8.461, 23.528], [4.913, 7.085, 22.058], [9.85, 7.1, 15.05], [3.098, 10.331, 17.989], [3.163, 9.75, 23.153], [1.594, 7.479, 19.547], [10.164, 9.752, 23.151], [6.431, 4.801, 17.581], [3.161, 0.715, 21.762], [8.412, 5.648, 23.579], [4.907, 5.647, 23.582], [6.666, 8.493, 21.577], [3.15, 9.386, 16.195], [10.162, 5.967, 21.76], [8.517, 0.759, 18.178], [4.924, 9.872, 19.717], [1.41, 5.648, 23.575], [3.161, 5.968, 21.759], [1.408, 3.208, 23.514], [6.661, 5.969, 21.766], [10.012, 2.159, 17.986], [3.155, 3.238, 21.564], [10.159, 4.497, 23.144], [6.738, 10.09, 17.987], [10.161, 8.488, 21.574], [4.97, 4.648, 19.677], [10.068, 3.393, 19.483], [3.158, 4.498, 23.146], [4.91, 1.833, 22.053], [8.325, 2.058, 19.895], [3.059, 5.332, 18.221], [6.663, 9.751, 23.158], [4.809, 2.113, 19.804], [1.41, 1.833, 22.046], [6.743, 8.7, 19.487], [1.415, 8.459, 23.523], [8.41, 3.209, 23.518], [10.157, 3.239, 21.561], [1.346, 6.274, 17.599], [4.98, 6.193, 18.207], [10.164, 8.773, 19.456], [1.663, 8.178, 16.721], [6.66, 3.242, 21.567], [6.662, 0.719, 21.768], [8.413, 8.46, 23.531], [5.038, 7.308, 19.841], [1.114, 2.535, 15.887], [6.66, 4.498, 23.15], [6.607, 3.486, 19.456], [2.87, 9.11, 19.623], [8.421, 7.31, 19.918], [8.416, 0.402, 23.579], [8.483, 5.944, 18.187], [1.244, 9.993, 20.017], [1.48, 2.731, 19.86], [8.193, 9.231, 15.949], [8.753, 8.674, 13.011], [3.17, 8.491, 21.572], [8.418, 1.564, 16.099], [8.413, 7.087, 22.059], [8.632, 1.644, 13.133], [8.546, -0.006, 14.145], [3.447, 2.566, 17.462], [3.132, 1.05, 15.328], [3.214, 3.758, 15.014], [10.166, 8.712, 16.077], [6.308, 8.62, 15.92], [1.405, 8.064, 13.259], [10.171, 7.441, 13.295], [8.854, 4.322, 17.012], [4.991, 0.697, 18.193], [8.446, 9.867, 19.791], [7.182, 3.283, 16.099], [9.93, 2.928, 16.202], [5.032, 10.296, 16.244], [6.852, 8.195, 12.552], [0.161, 5.1, 18.692], [4.395, 7.837, 16.989], [5.841, 2.437, 14.968], [6.634, 2.19, 17.855], [3.228, 6.409, 14.414], [3.662, 9.015, 14.271], [8.248, 4.63, 19.683]]}, "run_times": ["melt and quench of 2 cells with the learned potential PET-MAD, 64 runs (167 atoms): 3,161 to 8,061 s each on 4 vCPUs (AMD EPYC).", "r²SCAN relaxation, 128 runs (167 atoms): 102 to 1,540 s each on 16 vCPUs (AMD EPYC, Intel Xeon).", "HSE06 single point, 4 runs (167 atoms): 429 to 644 s each on 16 vCPUs (AMD EPYC)."]}